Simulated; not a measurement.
{"formula": "PtBi", "space_group": "P6_3/mmc", "property": "phonon-limited electrical resistivity", "method": {"name": "Harmonic phonons and their coupling to the electrons by linear response in r²SCAN, without spin–orbit coupling, and then the Boltzmann equation, whose result our own script scales to the converged plasma energy", "program": "dft", "known_error": "In our tests it gave 0.35 to 1.6 times the measured resistivities of 37 compounds, and typically 0.85 times."}, "notes": ["The mesh of phonons stands for a supercell 11 Å wide. The electrons' smearing of 0.4 eV, with which the phonons were calculated, can hide a weak charge-density wave. For the sums over the Fermi surface, the phonons and their coupling were interpolated onto a much denser mesh.", "The resistivity that is given without an axis is the inverse of the conductivity's mean over directions, the mean free path is a mean too, and the plasma energy a root mean square.", "The wire is a square one along the best of three directions at right angles, whose walls scatter every electron diffusely. Wires in other directions may differ: in our two tests on cubic metals, they gave up to 7% more in NiAl, and about twice as much in ReO₃.", "Spin–orbit coupling is left out, which may matter with Pt and Bi.", "In our tests on 20 superconductors, λ in r²SCAN was typically 1.5 times the value inferred from experiment."], "caution": "Some of these results are doubtful; see the notes after them.", "structure": {"cell": {"a": 4.381, "c": 5.539}, "sites": [["Pt", "2a", 0, 0, 0], ["Bi", "2c", "1/3", "2/3", 0.25]], "relaxed_in": "r²SCAN", "starting_structure": "a measured one from the Crystallography Open Database"}, "values": {"resistivity_300K_microohm_cm": 12, "resistivity_by_axis_300K_microohm_cm": {"a": 10, "c": 16}, "resistivity_rise_300K_percent_per_K": 0.34, "resistivity_77K_microohm_cm": 2.6, "resistivity_of_8nm_wire_along_best_of_three_axes_300K_microohm_cm": 22, "current_weighted_mean_free_path_300K_nm": 9.0, "drude_lifetime_300K_fs": 8.1, "electronic_thermal_conductivity_by_wiedemann_franz_300K_W_per_m_K": 63, "plasma_energy_eV": 7.2, "plasma_energy_by_axis_eV": {"a": 7.5, "c": 6.5}, "root_mean_square_fermi_speed_1e6_m_per_s": 1.02, "states_of_both_spins_at_fermi_level_per_eV_per_atom": 0.44, "electron_phonon_coupling_lambda": 0.52, "transport_electron_phonon_coupling": 0.51, "phonon_energy_below_which_half_of_the_transport_coupling_lies_meV": 7.8, "phonon_energy_below_which_half_of_the_resistivity_at_77K_lies_meV": 7.4}, "measured": ["Measured: electron–phonon coupling constant 0.526 (by McMillan's formula from the critical temperature, on a single crystal).", "Measured: electron–phonon coupling constant 0.5264 (single crystal, by McMillan's formula, McMillan relation from measured Tc and calorimetric Debye temperature)."], "ground_state": {"method": "r²SCAN", "program": "dft", "energy_above_hull_meV_per_atom": 0, "magnetic_order": "none"}, "notes_on_the_results": {"notes": ["In μΩ cm, the resistivity is 1207 times the transport coupling, λ_tr, over the square of the plasma energy in eV, times 0.99 for how fully 300 K excites the phonons, and times 0.99 for the rest: the current favours the states that scatter least, and the bands change within kT of the Fermi level. The rise with temperature and the value at 77 K are by Ziman's formula, which at 77 K lay 10 to 80% above the full Boltzmann equation in our tests.", "The mean free path isn't scaled to the converged plasma energy, and its convergence with the mesh for the Fermi surface wasn't checked. With an eighth of the points on the mesh for the Fermi surface, the resistivity comes out within 1%, and the wire's differs by 3%. The full mesh's density of states is within 3% of the converged one. The phonons' own mesh wasn't refined. At q = (0.5, 0, 0) and q = (0.5, 0, 0.5) in the reciprocal axes of the cell that is given, where a distortion would double the primitive cell, the phonons are merely interpolated, so an instability there could be missed.", "The remaining notes are on the crystal's structure and ground state.", "Learned potentials relaxed some other structures of this formula and put them higher, and DFT didn't calculate them, so one may still be lower."]}, "run_times": {"this_property": ["r²SCAN single point (4 atoms, 108 k-points): 5 s on 4 vCPUs (AMD EPYC).", "r²SCAN relaxation (4 atoms, 567 k-points, 3 steps): 8 s on 4 vCPUs (AMD EPYC).", "r²SCAN relaxation (4 atoms, 2,700 k-points, 3 steps): 5 s on 16 vCPUs (AMD EPYC).", "r²SCAN DFPT electron–phonon coupling with its ground state, Boltzmann resistivity and Eliashberg equations (4 atoms, 486 k-points, 18-point q-mesh, 9,216-point fine k- and q-mesh): 13 min on 16 vCPUs (AMD EPYC).", "Together these used 3.5 vCPU-hours."]}}